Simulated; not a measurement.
{"formula": "HfMoCr4", "space_group": "F-43m", "property": "plasma frequency and Fermi velocity", "method": {"name": "r²SCAN", "program": "The DFT code and BoltzTraP2 26.3.1", "known_error": "In our tests on 28 metals, its plasma frequencies missed the measured ones by 13% in the median and were mostly too high, most of all in the magnets Fe and FeSn, at 1.7 and 2.6 times the measured."}, "notes": ["BoltzTraP2 interpolated the bands from 104 irreducible k-points. The sums over the Fermi surface are at 300 K, without spin–orbit coupling. The plasma frequency is Drude's, unscreened. All electrons are taken to have one mean free path λ, which isn't calculated. Correlations that make electrons heavier are left out.", "The remaining notes are on the crystal's structure and ground state.", "r²SCAN puts the magnetic metals Cr, Fe and Co too low in energy beside many of their compounds, so one that has been made can seem unstable, most of all where that element is among its competing phases."], "structure": {"cell": {"a": 6.908}, "sites": [["Hf", "4a", 0, 0, 0], ["Mo", "4c", 0.25, 0.25, 0.25], ["Cr", "16e", 0.6244, 0.6244, 0.6244]], "relaxed_in": "r²SCAN", "starting_structure": "a calculated one from the Alexandria database"}, "values": {"plasma_frequency_eV": 3.99, "rms_fermi_velocity_1e5_m_per_s": 3.05, "resistivity_times_mean_free_path_1e-16_ohm_m2": 10.2}, "ground_state": {"method": "r²SCAN", "program": "dft", "energy_above_hull_meV_per_atom": 229, "magnetic_order": "none"}, "notes_on_the_results": {"notes": ["On their own k-mesh, these sums have 0.90 states per eV and atom at the Fermi level."]}, "run_times": {"this_property": ["r²SCAN single point with band energies, 3 runs (6 atoms, 8×8×8 k-mesh): from 13 s (bands at 45 k-points) to 34 s (bands at 320 k-points) on 4 vCPUs (AMD EPYC), summing to 65 s.", "BoltzTraP2, band interpolation and Boltzmann transport, 2 runs (6 atoms, 5 bands): 7 s (104 irreducible k-points) and 8 s (45 irreducible k-points) on 4 vCPUs (AMD EPYC).", "Together these used 5.3 vCPU-minutes."]}}